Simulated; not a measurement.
{"formula": "Cs5Au4F", "space_group": "I4", "property": "orbital make-up of the electronic states", "method": {"name": "r²SCAN, with Löwdin's projections of the states", "program": "our DFT code", "known_error": "In our tests on 61 crystals, our DFT code and VASP agreed within 0.05 eV on a centre and 1 point on a share nine times in ten, but another choice of orbitals often changes a share by 10 to 60% of itself, and typically moves a centre by 0.1 eV, or by 0.3 for an early metal's d and 0.7 for a metal's p."}, "notes": ["Our DFT code projects the states on free atoms' orbitals, made orthogonal by Löwdin's method, and our own script averages over energy, so counts and shares are approximate.", "A shell's centre is the mean energy of the middle 80% of its filled states, over all its element's atoms, and its marks are the means around their 10% and 90% points. Its count includes its share of the bonds, so a formally empty shell has one too.", "What a shell has below the lowest energy that is counted, as in the 2s bands of N, O and F, is left out, so its count can be short.", "Energies are from the valence-band top, and states are counted down to −12 eV, or −17 for Cs 5p. A shell may have gaps between its marks, so its centre is a mean and needn't be a level. Weight in a distant band can pull a mark far out, and the centre too.", "The shares of the highest filled and the lowest empty state are means over any states that are degenerate with them. Those within 0.3 eV can differ, since a flatter band nearby can outweigh that state.", "The empty d shell of Cs isn't projected on, so the other atoms' shares take in part of that weight.", "These states are calculated without spin–orbit coupling, which would split Au 5d and Cs 5p.", "The remaining notes are on the crystal's structure and ground state.", "In an intermetallic compound, boride, carbide or silicide of a transition metal, the gap in r²SCAN can be too wide as well as too narrow."], "caution": "Some of these results are doubtful; see the notes after them.", "values": {"filled_shells": {"Cs 5p": {"electrons_per_atom": 6.0, "centre_eV": -7.78, "lower_mark_eV": -8.0, "upper_mark_eV": -7.6}, "Au 5d": {"electrons_per_atom": 10.0, "centre_eV": -1.4, "lower_mark_eV": -1.5, "upper_mark_eV": -1.3}, "F 2p": {"electrons_per_atom": 5.8, "centre_eV": -2.44, "lower_mark_eV": -2.5, "upper_mark_eV": -2.4}}, "shares_within_0.3_eV_of_the_valence_band_top_percent": {"Au 5d": 2, "the rest": 97}, "shares_within_0.3_eV_of_the_conduction_band_bottom_percent": {"F 2p": 1, "the rest": 99}, "shares_of_the_highest_filled_state_percent": {"Au 5d": 2, "the rest": 98}, "shares_of_the_lowest_empty_state_percent": {"F 2p": 1, "the rest": 99}}, "structure": {"cell": {"a": 10.978, "c": 7.171}, "sites": [["Cs", "2a", 0, 0, 0], ["Cs", "8c", 0.0909, 0.2629, 0.4468], ["Au", "8c", 0.0846, 0.3064, 0.9447], ["F", "2a", 0, 0, 0.4025]], "relaxed_in": "r²SCAN", "starting_structure": "a calculated one from the Alexandria database"}, "ground_state": {"method": "r²SCAN", "program": "our DFT code", "energy_above_hull_meV_per_atom": 79, "magnetic_order": "none"}, "notes_on_the_results": {"notes": ["The highest energy at which Cs 5p holds most of the states is −7.54 eV, and the next band begins 5.05 eV above that.", "The rest of the states lies in shells that aren't named, such as most elements' outer s, or in no orbital, as between the atoms. At the valence-band top and conduction-band bottom it is so large that the named shells are a poor description. Most metals' empty p shells aren't projected on, so their neighbours' counts and shares take in part of that weight."]}, "run_times": {"this_property": ["Our DFT code, r²SCAN single point with density of states (10 atoms, 4×4×4 k-mesh, 9×9×9 k-mesh for the density of states): 61 s on 16 vCPUs (Intel Xeon)."]}}